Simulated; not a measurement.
{"formula": "MgAl2B28", "space_group": "P1", "property": "elastic stiffness", "method": {"name": "r²SCAN, from the stresses under strains of about 1% with the atoms relaxed, at 0 K", "program": "dft", "known_error": "In our tests of r²SCAN on semiconductors and insulators without moments, the bulk modulus was typically 6% from the measured one (167 crystals), and the shear modulus 4%, mostly too high (57)."}, "notes": ["The constants are the independent ones, in Voigt's notation, with x along a and y in the plane of a and b.", "The first three moduli are a polycrystal's, as Hill's means of Reuss's and Voigt's bounds, and they give the sound speeds and the Debye temperature. The hydrostatic bulk modulus is a single crystal's, in the limit of zero pressure. The minimum conductivity is Cahill's estimate of what vibrations alone would carry in the same solid fully disordered, at high temperature, and isn't the crystal's.", "An elastically stable crystal can still have unstable vibrations."], "caution": "The crystal's structure or ground state is in some doubt; see the notes after the results.", "values": {"bulk_modulus_GPa": 196, "shear_modulus_GPa": 186, "young_modulus_GPa": 423, "poisson_ratio": 0.14, "elastically_stable": true, "elastic_constants_GPa": {"C11": 404, "C12": 80.7, "C13": 77.3, "C22": 408, "C23": 89.1, "C33": 465, "C44": 216, "C55": 206, "C66": 188, "C14": 32.0, "C15": 29.7, "C16": -7.7, "C24": -47.6, "C25": -13.5, "C26": 16.4, "C34": -25.0, "C35": 28.3, "C36": -2.4, "C45": 4.3, "C46": 9.1, "C56": 26.0}, "density_g_per_cm3": 2.61, "hydrostatic_bulk_modulus_GPa": 194, "bulk_modulus_bounds_GPa": [194, 197], "shear_modulus_bounds_GPa": [181, 191], "universal_anisotropy_index": 0.28, "bulk_over_shear_modulus": 1.05, "young_moduli_along_x_y_z_GPa": [366, 364, 431], "linear_compressibilities_along_x_y_z_per_TPa": [1.83, 1.78, 1.54], "longitudinal_sound_speed_km_per_s": 13.0, "transverse_sound_speed_km_per_s": 8.44, "mean_sound_speed_km_per_s": 9.26, "debye_temperature_K": 1389, "minimum_lattice_thermal_conductivity_W_per_m_K": 4.2}, "measured": ["Measured on Mg0.5AlB14 (alloy, MgAlB14 type, orthorhombic, Imma): density 2.6 g/cm³."], "structure": {"cell": {"a": 7.159, "b": 7.16, "c": 10.931, "alpha": 101.39, "beta": 102.52, "gamma": 111.38}, "sites": [["Mg", "1a", -0.0048, -0.0004, -0.0035], ["Mg", "1a", 0.4899, 0.2032, 0.2805], ["Al", "1a", 0.0111, 0.6215, 0.3887], ["Al", "1a", 0.2978, 0.6463, 0.6563], ["Al", "1a", 0.7198, 0.5914, 0.125], ["Al", "1a", 0.9558, 0.2638, 0.6966], ["B", "1a", 0.0377, 0.5257, 0.1832], ["B", "1a", 0.0406, 0.3854, 0.0303], ["B", "1a", 0.041, 0.6471, 0.0556], ["B", "1a", 0.115, 0.9751, 0.3083], ["B", "1a", 0.1177, 0.2132, 0.2801], ["B", "1a", 0.123, 0.9885, 0.4757], ["B", "1a", 0.1291, 0.3705, 0.4334], ["B", "1a", 0.1327, 0.2359, 0.5525], ["B", "1a", 0.1949, 0.575, 0.8151], ["B", "1a", 0.1987, 0.807, 0.2247], ["B", "1a", 0.2, 0.3859, 0.1881], ["B", "1a", 0.207, 0.8427, 0.5659], ["B", "1a", 0.2108, 0.5757, 0.9749], ["B", "1a", 0.2277, 0.011, 0.8429], ["B", "1a", 0.2755, 0.214, 0.437], ["B", "1a", 0.2922, 0.382, 0.7179], ["B", "1a", 0.2938, 0.6489, 0.3065], ["B", "1a", 0.3032, 0.8366, 0.0924], ["B", "1a", 0.3069, 0.4189, 0.0554], ["B", "1a", 0.3073, 0.6424, 0.4668], ["B", "1a", 0.3692, 0.851, 0.8514], ["B", "1a", 0.3713, 0.9903, 0.727], ["B", "1a", 0.3823, 0.2391, 0.8052], ["B", "1a", 0.3845, 0.0118, 0.0018], ["B", "1a", 0.3902, 0.2514, 0.9717], ["B", "1a", 0.4594, 0.5778, 0.2244], ["B", "1a", 0.4628, 0.8367, 0.25], ["B", "1a", 0.4661, 0.7002, 0.094], ["B", "1a", 0.5331, 0.5186, 0.6842], ["B", "1a", 0.5377, 0.3847, 0.5287], ["B", "1a", 0.5432, 0.646, 0.5548], ["B", "1a", 0.6092, 0.9683, 0.8084], ["B", "1a", 0.6191, 0.9813, 0.9754], ["B", "1a", 0.6215, 0.2082, 0.7807], ["B", "1a", 0.6293, 0.2329, 0.0526], ["B", "1a", 0.632, 0.3712, 0.9298], ["B", "1a", 0.6926, 0.8011, 0.7245], ["B", "1a", 0.695, 0.3836, 0.6862], ["B", "1a", 0.6978, 0.5815, 0.3142], ["B", "1a", 0.7044, 0.8361, 0.0621], ["B", "1a", 0.7116, 0.579, 0.4753], ["B", "1a", 0.7253, 0.0088, 0.3413], ["B", "1a", 0.7751, 0.2102, 0.9387], ["B", "1a", 0.7873, 0.643, 0.8057], ["B", "1a", 0.7961, 0.3825, 0.2155], ["B", "1a", 0.8018, 0.4165, 0.5556], ["B", "1a", 0.802, 0.6417, 0.9642], ["B", "1a", 0.806, 0.8415, 0.5966], ["B", "1a", 0.8716, 0.8542, 0.3462], ["B", "1a", 0.8725, 0.9852, 0.2238], ["B", "1a", 0.881, 0.2345, 0.3044], ["B", "1a", 0.8837, 0.0099, 0.4992], ["B", "1a", 0.8867, 0.2468, 0.4712], ["B", "1a", 0.958, 0.5808, 0.7249], ["B", "1a", 0.9616, 0.8387, 0.751], ["B", "1a", 0.9668, 0.6983, 0.5973]], "relaxed_in": "r²SCAN", "starting_structure": "a calculated one from the Materials Project"}, "ground_state": {"method": "r²SCAN", "program": "dft", "energy_above_hull_meV_per_atom": 0, "magnetic_order": "none"}, "notes_on_the_results": {"notes": ["The remaining notes are on the crystal's structure and ground state.", "Learned potentials relaxed some other structures of this formula and put them higher, and DFT didn't calculate them, so one may still be lower.", "At its size, the gap in r²SCAN is typically 20 to 40% too narrow, by our tests, and can be under half the real one."]}, "run_times": {"this_property": ["r²SCAN relaxation in a fixed cell for the elastic constants, 13 runs (62 atoms, 48 k-points): from 34 s (3 steps) to 92 s (6 steps) on 16 vCPUs, summing to 13 min."]}}